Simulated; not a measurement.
{"material": "amorphous SiO₂/largely crystalline HfO₂ with an oxide layer of 75% Pa and 25% V", "family": "dipole layers between amorphous silica and largely crystalline hafnia", "design": {"dopant": "V", "codopant": "Pa", "share": 75}, "added_cations_1e14_per_cm2": {"Pa": 5.44, "V": 1.81}, "method": "Learned potentials made this structure. NEP89 quenched the two films, and PET-MAD relaxed them, and then, with every mass set to 25 u, melted the middle of the stack at 5000 K, held it at 3200 K for 4.5 ps, cooled it to 1400 K in 9 ps and then to 100 K, and relaxed it. r²SCAN at 500 eV (PAW, Γ point, dipole correction) then relaxed it for up to 12 steps, towards 0.12 eV/Å. Atoms tagged 0 stayed where the potentials put them, and those tagged 2 moved as one body. The undoped stacks' and crystalline oxides' values were calculated beforehand in the DFT code, with the same PAW files. A threshold shift is the vacuum step of a blank, which is the same stack with a layer of HfO₂, less this stack's.", "check_against_measurements": "This method missed its check: for six elements, differences between mean shifts were 0.32 V off, where 0.25 was allowed and predicting no change gives 0.44. That supports a large change's direction, and not its size. The other quantities are unchecked. No measured shift was compared for Pa. No measured shift was compared for V.", "limits": "There is no silicon channel, gate metal or fixed charge, and the layer was put at the interface by hand. The potentials have no explicit long-range electrostatics. PET-MAD's energies favour large dipoles more than r²SCAN's do, so it probably exaggerates differences between layers. The slab's free faces can set its gap. The melt's height is fixed by an assumed volume for each oxide, which the added thickness mostly repeats.", "note": "This is one small glass. Its step scatters from glass to glass by 0.6 to 1.2 V, depending on the layer, so only the mean of many is a prediction. A state's shares are as the DFT code divides it among the atoms, and another division would give other shares.", "zero_of_the_shifts": "The blank only adds HfO₂ to HfO₂, which should shift nothing, yet its vacuum step lies 0.26 ± 0.05 V from that of the stack with no layer, for an unknown cause. So the zero of these shifts is unsure by about that much, and those from the blank were mostly more negative than the measured ones.", "threshold_shift_of_all_cells_V": {"mean": -0.267, "standard_error": 0.06, "cells": 127, "mean_from_the_stack_with_no_layer": -0.001}, "r2SCAN": {"vacuum_step_hafnia_less_silica_eV": -1.307, "slab_gap_eV": 3.044, "highest_filled_state_shares": {"O": 0.91, "Si": 0.0, "Hf": 0.03, "Pa": 0.07, "V": 0.0}, "lowest_empty_state_shares": {"O": 0.2, "Si": 0.0, "Hf": 0.04, "Pa": 0.39, "V": 0.36}, "threshold_shift_V": -0.301, "largest_force_left_eV_per_angstrom": 0.294, "dopants": {"Pa": {"effective_coordination_number": 5.15, "oxygen_bond_angstrom": 2.167, "share_of_its_oxygens_on_Si": 0.31, "share_of_its_oxygens_on_Hf": 0.62}, "V": {"effective_coordination_number": 3.88, "oxygen_bond_angstrom": 1.709, "share_of_its_oxygens_on_Si": 0.12, "share_of_its_oxygens_on_Hf": 0.88}}, "Si_O_Si_bridges": 42, "oxygens_on_one_Si": 12, "O_O_bonds": 0}, "structure_from_the_learned_potentials": {"cell_angstrom": [10.5, 10.5, 30.0], "elements": "O O O Si O Si O Si O O O Si Si O Si O Si O O Si O O O Si Si O O O Si Si O Si O Si O Si O Si O Si O O Si O Si O O O O Si O O O O O O O O O O Si O Si O Si O O O O O Si O Hf Hf O Hf O O O O O O Hf O Hf Hf O Hf O Hf O O O O O Hf Hf Hf O O Hf O Hf O O O O Hf Hf O O O Hf O O O Hf O O Hf O O O Hf O O O O O O Hf O Hf O O O Hf O O Hf O O Hf O Pa V O Pa O O O O O Pa O O O Pa O O O O O O O O O O O Pa V Pa", "tags": "1110100110100011111010010000001110010101011001001011010100111100100011102221121221221211112211121112121211212121221211222122212121112122121212211111111111111111111111111111", "positions_angstrom": [[2.387, 6.22, 10.138], [2.037, 3.279, 13.204], [4.767, 0.241, 9.988], [3.048, 6.274, 8.613], [5.542, 5.865, 10.33], [3.704, 4.766, 6.147], [3.866, 1.414, 7.658], [3.022, 3.186, 11.925], [10.195, 0.304, 12.076], [5.513, 8.206, 5.533], [6.736, 4.335, 12.544], [8.765, 9.824, 6.466], [5.03, 0.634, 8.475], [2.208, 0.648, 5.709], [3.603, 0.175, 11.096], [6.462, 8.303, 9.947], [5.634, 7.124, 9.218], [5.318, 6.42, 12.994], [8.564, 1.394, 9.953], [8.962, 6.721, 6.657], [3.915, 9.694, 12.32], [8.94, 5.704, 7.936], [10.147, 10.12, 5.621], [1.867, 6.953, 14.273], [7.987, 1.631, 8.452], [7.657, 6.452, 5.686], [0.04, 3.918, 9.094], [5.44, 9.821, 7.583], [5.764, 9.775, 5.976], [8.961, 4.293, 8.733], [1.56, 2.206, 18.936], [7.336, 8.19, 11.298], [1.015, 1.592, 9.128], [3.611, 1.467, 6.058], [2.461, 5.691, 5.544], [6.228, 7.557, 13.74], [8.666, 0.412, 7.655], [9.182, 1.475, 11.414], [1.766, 6.825, 7.791], [1.149, 10.492, 9.167], [6.324, 6.992, 7.73], [8.241, 4.324, 10.158], [1.476, 6.655, 11.423], [6.371, 1.542, 8.525], [6.106, 6.777, 6.125], [7.872, 6.676, 11.438], [8.414, 3.063, 7.803], [5.112, 5.533, 5.722], [2.34, 10.174, 10.208], [1.471, 6.856, 6.182], [6.501, 8.68, 12.575], [10.347, 9.79, 9.748], [4.819, 0.511, 5.381], [0.216, 5.627, 11.5], [8.879, 8.308, 7.062], [0.25, 6.823, 14.235], [3.632, 4.993, 7.768], [3.628, 3.132, 5.735], [0.762, 8.156, 11.537], [10.355, 2.664, 11.366], [10.209, 9.334, 11.264], [8.654, 9.052, 11.345], [1.202, 9.896, 6.128], [1.726, 8.403, 5.648], [5.483, 5.241, 11.898], [1.096, 9.805, 7.732], [4.09, 7.516, 8.811], [7.354, 10.024, 5.649], [4.244, 4.214, 11.961], [2.203, 3.493, 10.554], [0.82, 2.922, 10.02], [10.402, 6.494, 5.915], [3.948, 9.349, 24.185], [9.205, 9.344, 24.197], [5.094, 0.596, 24.619], [0.44, 0.531, 19.33], [2.511, 5.947, 15.415], [0.168, 2.344, 22.801], [3.336, 10.436, 16.357], [5.42, 5.848, 22.8], [5.091, 4.098, 24.614], [1.481, 7.643, 20.92], [3.944, 5.845, 24.184], [7.95, 2.344, 22.614], [9.24, 7.62, 15.336], [1.286, 0.596, 23.083], [8.797, 6.004, 16.547], [8.174, 0.082, 16.666], [4.804, 9.354, 18.814], [7.74, 5.842, 20.397], [0.171, 9.345, 22.802], [7.946, 5.847, 22.614], [10.151, 9.541, 14.975], [9.836, 9.554, 20.21], [6.535, 4.131, 20.894], [1.28, 7.594, 23.079], [5.611, 0.643, 18.435], [2.941, 2.275, 20.427], [6.781, 7.624, 21.0], [2.654, 0.6, 24.558], [7.198, 2.478, 14.182], [10.348, 7.59, 24.612], [2.534, 5.812, 20.457], [5.09, 7.596, 24.616], [1.481, 3.934, 20.936], [7.032, 0.606, 20.99], [7.909, 0.596, 24.576], [5.312, 3.906, 18.906], [3.945, 2.345, 24.187], [1.608, 0.652, 21.0], [2.693, 5.842, 22.596], [7.681, 6.934, 14.163], [1.282, 4.094, 23.08], [2.699, 9.356, 22.597], [5.338, 8.402, 14.796], [5.426, 9.349, 22.806], [7.879, 2.485, 20.514], [8.746, 7.338, 19.47], [2.651, 4.097, 24.553], [9.202, 2.341, 24.197], [0.166, 5.843, 22.797], [7.011, 5.173, 18.489], [7.905, 7.596, 24.57], [6.536, 4.096, 23.096], [10.347, 4.093, 24.615], [6.205, 0.694, 16.613], [2.698, 2.343, 22.596], [0.786, 1.811, 15.94], [2.651, 7.598, 24.548], [0.259, 7.851, 16.887], [7.883, 9.266, 20.384], [6.768, 2.427, 18.856], [9.2, 5.842, 24.196], [9.625, 1.969, 19.783], [7.904, 4.095, 24.57], [7.954, 9.353, 22.614], [0.203, 3.762, 19.146], [10.352, 0.593, 24.617], [4.025, 7.182, 20.588], [6.54, 0.597, 23.1], [9.058, 4.321, 20.372], [5.425, 2.346, 22.806], [6.535, 7.597, 23.097], [2.384, 8.443, 14.718], [3.548, 9.166, 20.419], [2.773, 5.456, 17.083], [8.529, 1.4, 15.116], [4.23, 10.209, 14.384], [7.152, 3.864, 15.793], [4.257, 2.209, 18.706], [1.579, 4.385, 17.512], [7.89, 8.8, 16.157], [9.28, 3.653, 17.614], [1.308, 9.948, 16.058], [9.42, 3.762, 13.867], [1.784, 9.474, 18.752], [2.01, 0.568, 14.073], [8.834, 4.973, 12.168], [4.181, 0.651, 20.689], [8.09, 1.922, 12.464], [3.88, 4.246, 20.251], [7.487, 10.179, 18.647], [2.666, 6.634, 18.351], [0.618, 5.734, 19.458], [3.486, 1.646, 11.76], [2.377, 6.56, 12.769], [10.067, 0.035, 17.558], [5.56, 1.38, 14.044], [4.328, 4.744, 17.345], [0.335, 7.786, 18.96], [8.026, 4.629, 17.046], [0.452, 2.117, 14.068]]}, "structure_after_r2SCAN": {"cell_angstrom": [10.5, 10.5, 30.0], "elements": "O O O Si O Si O Si O O O Si Si O Si O Si O O Si O O O Si Si O O O Si Si O Si O Si O Si O Si O Si O O Si O Si O O O O Si O O O O O O O O O O Si O Si O Si O O O O O Si O Hf Hf O Hf O O O O O O Hf O Hf Hf O Hf O Hf O O O O O Hf Hf Hf O O Hf O Hf O O O O Hf Hf O O O Hf O O O Hf O O Hf O O O Hf O O O O O O Hf O Hf O O O Hf O O Hf O O Hf O Pa V O Pa O O O O O Pa O O O Pa O O O O O O O O O O O Pa V Pa", "tags": "1110100110100011111010010000001110010101011001001011010100111100100011102221121221221211112211121112121211212121221211222122212121112122121212211111111111111111111111111111", "positions_angstrom": [[2.39, 6.231, 10.145], [2.106, 3.201, 13.2], [4.716, 0.22, 9.984], [3.048, 6.274, 8.613], [5.564, 5.728, 10.171], [3.704, 4.766, 6.147], [3.866, 1.414, 7.658], [2.98, 3.055, 11.837], [10.214, 0.295, 12.008], [5.513, 8.206, 5.533], [6.713, 4.245, 12.412], [8.765, 9.824, 6.466], [5.03, 0.634, 8.475], [2.208, 0.648, 5.709], [3.511, 0.015, 11.046], [6.422, 8.248, 9.991], [5.628, 7.089, 9.197], [5.029, 6.253, 12.698], [8.538, 1.384, 9.958], [8.962, 6.721, 6.657], [3.795, 9.589, 12.322], [8.94, 5.704, 7.936], [10.147, 10.12, 5.621], [1.298, 6.697, 14.178], [7.987, 1.631, 8.452], [7.657, 6.452, 5.686], [0.04, 3.918, 9.094], [5.44, 9.821, 7.583], [5.764, 9.775, 5.976], [8.961, 4.293, 8.733], [0.488, 1.756, 18.745], [7.281, 8.156, 11.352], [0.946, 1.497, 9.271], [3.611, 1.467, 6.058], [2.461, 5.691, 5.544], [5.858, 7.318, 13.611], [8.666, 0.412, 7.655], [9.124, 1.446, 11.423], [1.766, 6.825, 7.791], [1.073, 10.39, 9.197], [6.324, 6.992, 7.73], [8.267, 4.331, 10.178], [1.355, 6.594, 11.343], [6.371, 1.542, 8.525], [6.106, 6.777, 6.125], [7.924, 6.685, 11.463], [8.414, 3.063, 7.803], [5.112, 5.533, 5.722], [2.295, 9.94, 10.141], [1.471, 6.856, 6.182], [6.374, 8.526, 12.62], [10.249, 9.664, 9.722], [4.819, 0.511, 5.381], [0.099, 5.574, 11.278], [8.879, 8.308, 7.062], [-0.331, 6.557, 13.905], [3.632, 4.993, 7.768], [3.628, 3.132, 5.735], [0.637, 8.093, 11.544], [10.271, 2.671, 11.398], [10.104, 9.291, 11.266], [8.53, 9.134, 11.451], [1.202, 9.896, 6.128], [1.726, 8.403, 5.648], [5.448, 5.06, 11.698], [1.096, 9.805, 7.732], [4.09, 7.516, 8.811], [7.354, 10.024, 5.649], [4.329, 3.898, 11.742], [2.112, 3.523, 10.555], [0.746, 2.893, 10.044], [10.402, 6.494, 5.915], [2.837, 8.878, 23.957], [8.094, 8.873, 23.969], [3.984, 0.125, 24.391], [-0.642, 0.088, 19.176], [1.684, 5.556, 15.297], [-0.943, 1.873, 22.573], [2.84, 10.071, 16.59], [4.309, 5.377, 22.572], [3.98, 3.627, 24.386], [0.376, 7.185, 20.668], [2.833, 5.374, 23.957], [6.84, 1.873, 22.386], [8.733, 7.435, 15.151], [0.175, 0.125, 22.855], [8.013, 5.963, 16.572], [7.356, -0.121, 16.545], [4.069, 8.87, 18.921], [6.68, 5.379, 20.185], [-0.94, 8.874, 22.574], [6.835, 5.376, 22.386], [9.814, 9.222, 14.696], [8.677, 9.091, 19.917], [5.455, 3.636, 20.618], [0.17, 7.123, 22.851], [4.417, 0.1, 17.997], [1.878, 1.839, 20.218], [5.701, 7.13, 20.773], [1.544, 0.129, 24.33], [6.709, 2.399, 13.93], [9.237, 7.119, 24.384], [1.498, 5.369, 20.247], [3.979, 7.125, 24.388], [0.409, 3.507, 20.71], [5.967, 0.139, 20.757], [6.798, 0.125, 24.348], [4.305, 3.406, 18.692], [2.834, 1.874, 23.959], [0.509, 0.2, 20.805], [1.582, 5.371, 22.368], [7.229, 6.553, 14.077], [0.171, 3.623, 22.852], [1.588, 8.886, 22.37], [4.833, 8.094, 14.603], [4.315, 8.878, 22.578], [6.773, 1.989, 20.248], [7.7, 6.853, 19.272], [1.54, 3.626, 24.326], [8.092, 1.87, 23.969], [-0.945, 5.372, 22.569], [5.991, 4.77, 18.238], [6.794, 7.125, 24.343], [5.425, 3.625, 22.868], [9.236, 3.622, 24.387], [5.261, 0.142, 16.18], [1.587, 1.872, 22.368], [0.174, 1.372, 15.752], [1.54, 7.127, 24.32], [-0.374, 7.535, 16.692], [6.686, 8.815, 20.081], [5.701, 1.894, 18.542], [8.089, 5.371, 23.968], [8.502, 1.527, 19.434], [6.794, 3.624, 24.342], [6.844, 8.882, 22.387], [-0.851, 3.336, 18.943], [9.241, 0.122, 24.39], [2.938, 6.78, 20.53], [5.429, 0.126, 22.872], [7.999, 3.85, 20.166], [4.314, 1.875, 22.579], [5.424, 7.126, 22.869], [1.8, 8.121, 14.786], [2.473, 8.74, 20.263], [1.861, 5.016, 16.95], [7.632, 1.362, 15.239], [3.975, 10.056, 14.429], [6.469, 3.895, 15.411], [3.206, 1.723, 18.522], [0.66, 3.939, 17.325], [7.341, 8.72, 15.651], [8.298, 3.453, 17.381], [0.767, 9.652, 16.008], [9.586, 3.655, 13.813], [0.785, 9.049, 18.628], [1.908, 0.394, 14.193], [8.839, 4.976, 12.205], [3.061, 0.202, 20.552], [8.05, 1.778, 12.527], [2.82, 3.79, 20.004], [6.457, 9.776, 18.316], [1.737, 6.175, 18.223], [-0.436, 5.314, 19.182], [3.155, 1.472, 11.623], [2.073, 6.375, 12.782], [9.257, -0.366, 17.3], [5.106, 1.307, 13.786], [3.397, 4.254, 17.114], [-0.761, 7.342, 18.749], [7.148, 4.546, 16.824], [0.472, 2.05, 13.949]]}, "run_times": ["melt and quench of 2 cells with the learned potential PET-MAD, 64 runs (172 atoms): 1,989 to 6,439 s each on 4 vCPUs (AMD EPYC, Intel Xeon).", "r²SCAN relaxation, 128 runs (172 atoms): 423 to 2,079 s each on 16 vCPUs (AMD EPYC, Intel Xeon).", "HSE06 single point, 4 runs (172 atoms): 623 to 1,666 s each on 16 vCPUs (AMD EPYC, Intel Xeon)."]}